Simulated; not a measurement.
{"film": "amorphous In–Ga–Zn oxide (In:Ga:Zn = 1:2:1)", "defect": "one F in place of an O", "series": "F atoms in place of O in amorphous In–Ga–Zn oxide (In:Ga:Zn = 1:2:1), from site to site", "method": "Plane-wave PAW DFT in our DFT code, at the one k-point (¼, ¼, ¼) and at the film's own fixed lattice. r²SCAN found the structures, with the middle of a smooth cutoff at 330 eV in the searches and then at 540 eV. HSE06, DD-PBE0 and HISS are single points at those structures, at 510 eV. DD-PBE0 has 1/ε∞ = 0.287 of exact exchange, by the film's calculated ε∞, and HISS is a double range-separated hybrid. An even number of electrons was relaxed without spin, and then tested for a lower magnetic state in r²SCAN, but not in the hybrids. \"HSE06, relaxed\" is no single point, but has each structure converged again in HSE06. At each charge DFT relaxed starting structures about the site. Where a first round of those gave a form of the wanted sort, with an even number of electrons, a learned potential proposed more. The lowest form of that sort was taken, which needn't be the lowest in the cell. Where hops were searched, it then settled, step by step, into any lower minimum that it reaches with its charge kept, either over less than 0.2 eV or, if that minimum is no hop away, by a way no higher than its lowest hop. The film wasn't annealed about it. At +1 it's the ion F⁻ at the chosen O's site, or within 2.5 Å of it. At −1, r²SCAN searched for a form that traps two further electrons on metals, of which one lies within 4.2 Å of that site or of the ion. Where there is none, or the level (+1/−1) lies over the conduction edge, it's a shallow donor as far as this search shows, and any such trap is at most metastable. Its starts had the ion at or beside its site, so that form and level are for an ion that has had no time to diffuse away. Parting into a neutral vacancy and a distant ion is often lower, and is estimated apart, where both were calculated. That adds the vacancy's formation energy to that of the added ion that is its cell's lowest in r²SCAN, with no interaction or barrier. Charge 0 wasn't searched, since all three traps of one electron that we tested gave it to the band in a larger cell. A formation energy has the Fermi level at the same method's conduction edge, counts F from ½F₂ and O from ½O₂ at rest, and has Kumagai and Oba's correction for a charge's images. A level (q/q′) is the Fermi level at which those charges' lowest forms tie. Unless they say otherwise, levels are counted from the same method's conduction edge in the perfect cell, with its atoms at rest, so a positive one is in the band. The valence edge is that cell's highest filled level, and a level under it means that the holes would rather be in the band. Two charges' forms may lie at different places, and what is calculated from both then includes the energy of that move. The edges are from a 2×2×2 mesh through Γ. Electrons that spread over more than a quarter of the atoms are the band's, and give no value. Atoms' charges and spins, lengths and harmonic wavenumbers are r²SCAN's, the last with all but the defect's own atoms held. A free energy adds the ideal gases, those atoms' modes and an O₂'s spin states, less the chosen O's three modes for each O of the film that those atoms include or replace, and no other change in the film's vibrations or edges. To see whether the glass itself had relaxed, each of r²SCAN's forms was undone and relaxed, which can miss a gain. A form one hop away wasn't, and may include one. It's the end of a hop that was recorded, and others may end lower. In, Ga and Zn count as bonded to O, F or N within 2.65, 2.35 and 2.5 Å, and to Cl within 0.35 more. Two anions are bonded within 2.1 Å, or 2.3 with Cl. A metal's count of O leaves out an added O₂. Its bond to O is broken or made if it passes that length by 0.15 Å on both sides. Coordinates are in Å from the middle of the defect's anions, or from the O that has most of a lone hole, as are a form's distances to the chosen site and to other forms. The film's change leaves out any atom that is added or taken out, with its bonds.", "film's_making": "The film is modelled by 8 cubic, periodic and stoichiometric cells of 171 atoms, with no surface and no hydrogen of their own. A learned potential cooled each from a melt, at 10 K/ps from 1,900 to 700 K, at no pressure. r²SCAN relaxed the cells to zero pressure, though a cube keeps a shear stress of about 1 GPa, and aged them: it put a vacancy (neutral, and +2) or a proton at each O, or a hydride beside each metal atom, relaxed, undid that and relaxed again, and kept any form that was over 0.04 eV lower with no O–O or metal–metal bond. A wider search can still find lower ones. A sputtered or ALD film isn't made so, and its structure may differ.", "known_errors": "At 30 sites of ten such defects in three compositions, r²SCAN's search was repeated with up to twice the starts and other random shakes. Of their 55 forms, 51 kept their energy within 0.05 eV. The other four differed by 0.3 to 0.5 eV (20 to 35% of r²SCAN's mean gap), two each way, so a search can miss a lower form. The two that fell were among the five traps beside F or Cl, so the level (+1/−1) may well be too high, there by 0.15 eV. In cells four times as large, relaxed again in r²SCAN at the lower cutoff and with no new search, 55 formation energies moved by 0.13 eV, and 39 levels by 0.12 (root mean squares; both about 9% of that gap). Those of charged added O, of two holes and of two trapped electrons moved by up to 0.5. At the same structures, 16 r²SCAN levels differed in VASP by 0.04 eV, and 47 formation energies by 0.08 (root mean squares; 3 and 6% of that gap). From each method's conduction edge, 27 two-electron levels of added O, and of N, F or Cl in an O's place, lay on average 0.60 eV higher in r²SCAN than in the RPA with G₀W₀'s edge, and 0.42 higher in HSE06 (20 and 14% of G₀W₀'s gap). DD-PBE0's and HISS's differed from the RPA's by 2 and 4% of it (root mean squares).", "lab_check": "No energy or level of this defect in an amorphous film was compared with a measurement, so those and their trends with composition are unchecked. In crystals, the enthalpies of making ZnF₂ and GaF₃ from their metals' oxides and F₂, with O₂ given off, were compared with measured ones, at 298 K and with r²SCAN's harmonic modes. HSE06's were 2.5% off (0.05 eV for each F; a root mean square), within our bar of 0.2 eV, r²SCAN's and DD-PBE0's 3%, and HISS's 6%. In crystalline In₂O₃ and ZnO, r²SCAN's search found no form that traps further electrons. That agrees with measured films of In₂O₃ and (Mg,Zn)O, in which F is a shallow donor, though most of their F gives no carrier. HSE06's gap of amorphous InGaZnO₄ is 21% under measured ones, and DD-PBE0's and HISS's are 8 to 9% over.", "cell": {"atoms": "In18 Ga36 Zn18 O99", "side_Å": 12.86, "film's_density_g/cm³": 5.66}, "site": "cell 1, site 132 (InGa2Zn), an O that was chosen at random, apart from its cell's others", "that_O_in_the_perfect_film": {"its_metals_(and_how_many_O_each_has)": "Ga at 1.84 Å (4 O), Ga at 1.93 Å (5 O), In at 2.10 Å (5 O), Zn at 2.30 Å (5 O)", "Bader_charge_e": -1.32, "electron's_potential_energy_over_the_mean_at_O_eV": -0.26, "atoms_within_3.5_Å_of_it_xyz": "O 0.00 0.00 0.00; Ga 1.52 -0.50 0.92; Ga -1.66 0.19 0.97; In -0.02 -0.88 -1.90; Zn 0.01 2.15 -0.80; O -1.75 1.87 0.13; O 1.29 0.61 2.34; O 0.15 1.24 -2.60; O 1.79 -2.27 0.64; O -1.12 -1.35 2.39; O -0.56 -2.74 -1.04; O -1.98 -0.57 -2.50; O 1.98 2.55 -0.54; O 3.25 0.21 0.55; O -3.27 -0.65 0.35; O -1.93 0.99 2.64; O 1.79 -1.72 -2.38"}, "cell's_gap_eV": {"r²SCAN": 1.49, "HSE06": 2.67, "DD-PBE0": 3.74, "HISS": 3.58, "HSE06, relaxed": 2.74}, "calculated_static_permittivity_in_the_correction": 12.2, "charges": [{"charge": "+1", "starting_structures": "35", "it_is": "a fluoride ion", "its_anions": [{"atom": "F", "its_metals_(and_how_many_O_each_has)": "Ga at 1.86 Å (3 O), In at 2.15 Å (5 O), Zn at 2.29 Å (4 O)", "Bader_charge_e": -0.8}], "from_the_chosen_site_Å": 0.58, "film's_change": {"furthest_move": "Zn by 0.67 Å", "move_over_0.5_Å": "1 Zn and 2 O", "bonds_broken": "1 Ga–O and 1 Zn–O", "bonds_made": "1 Ga–O and 2 Zn–O"}, "atoms_within_3.5_Å_xyz": "F 0.00 0.00 0.00; Ga 1.17 -0.61 1.31; In -0.48 -0.94 -1.88; Zn -0.34 2.20 -0.52; O -2.04 1.58 0.36; O -0.36 1.27 -2.31; Ga -2.28 0.09 1.40; O 0.73 0.65 2.53; O 1.31 -2.35 0.95; O -1.04 -2.64 -0.72; O -1.37 -1.30 2.26; O 2.83 0.20 0.92; O 1.54 2.56 -0.16; O 1.37 -1.76 -2.08; O -2.49 -0.51 -2.14", "its_own_atoms'_wavenumbers_cm⁻¹": [515, 320, 163], "formation_energy_eV": {"r²SCAN": -0.69, "HSE06": -0.44, "DD-PBE0": 0.0, "HISS": -0.05, "HSE06, relaxed": -0.4}, "of_which_the_images'_correction_in_r²SCAN_eV": 0.11, "to_add_for_a_free_energy_eV": {"against": "1 bar of F₂ and 0.2 bar of O₂", "100 °C": -0.07}}, {"charge": "−1", "starting_structures": "47, of which 31 shared their charge with a band, or had no bond to hold it and 1 trapped their charge on other atoms", "it_is": "a fluoride ion, with two electrons trapped near it", "its_anions": [{"atom": "F", "its_metals_(and_how_many_O_each_has)": "Ga at 1.82 Å (3 O), In at 2.56 Å (4 O)", "Bader_charge_e": -0.8}], "trapped_electrons": {"of_the_highest_filled_level": "Ga with 3 O has 21% (and gains 0.61 e), In with 4 O has 16% (and gains 0.46 e)", "closest_of_those_metals": "Ga–In at 2.54 Å, against 3.24 in the perfect film"}, "from_the_chosen_site_Å": 1.48, "film's_change": {"furthest_move": "O by 1.11 Å", "move_over_0.5_Å": "2 O and 1 Ga", "bonds_broken": "2 Ga–O and 3 Zn–O", "bonds_made": "1 Ga–O"}, "atoms_within_3.5_Å_xyz": "F 0.00 0.00 0.00; Ga -1.15 1.36 0.37; Ga 2.35 0.67 -0.17; In 1.03 0.35 -2.31; O -0.30 -0.73 2.51; O 0.55 -1.76 -1.97; O -2.65 0.47 -0.31; O 2.01 1.60 1.38; O 2.70 -1.18 -0.09; O -0.98 1.88 2.10; O -0.79 2.83 -0.63; Ga -0.47 -2.37 1.78; Zn 1.20 0.61 2.75; O -0.98 0.49 -2.96; Ga -2.50 -0.06 -2.13; Ga 1.05 -3.07 -0.85; O 1.01 -3.13 0.95", "its_own_atoms'_wavenumbers_cm⁻¹": [496, 231, 190], "trapped_electrons'_Kohn–Sham_level_from_the_conduction_edge_eV": {"r²SCAN": -0.28, "HSE06": -0.88, "DD-PBE0": -1.81, "HISS": -1.4, "HSE06, relaxed": -1.0}, "formation_energy_eV": {"r²SCAN": 0.44, "HSE06": 0.18, "DD-PBE0": -0.27, "HISS": -0.16, "HSE06, relaxed": 0.15}, "of_which_the_images'_correction_in_r²SCAN_eV": 0.11, "to_add_for_a_free_energy_eV": {"against": "1 bar of F₂ and 0.2 bar of O₂", "100 °C": -0.07}}], "between_the_charges'_forms_in_r²SCAN_Å": {"+1 and −1": 1.9}, "levels_from_the_conduction_edge_eV": {"(+1/−1)": {"r²SCAN": 0.56, "HSE06": 0.31, "DD-PBE0": -0.13, "HISS": -0.05, "HSE06, relaxed": 0.27}}, "stablest_of_these_charges_at_the_conduction_edge,_before_any_hop": {"r²SCAN": "+1", "HSE06": "+1", "DD-PBE0": "−1", "HISS": "−1", "HSE06, relaxed": "+1"}, "those_methods_agree_on_it": false, "formation_energy_of_this_site's_bare_vacancy,_before_any_settling_elsewhere,_by_charge_eV": {"+2": {"r²SCAN": 3.63, "HSE06": 3.89, "DD-PBE0": 4.85, "HISS": 5.01, "HSE06, relaxed": 3.96}, "0": {"r²SCAN": 3.4, "HSE06": 3.16, "DD-PBE0": 3.23, "HISS": 3.52, "HSE06, relaxed": 3.16}}, "energy_of_filling_it_from_½F₂,_with_electrons_at_the_conduction_edge_eV": {"from charge 0 to +1": {"r²SCAN": -4.09, "HSE06": -3.59, "DD-PBE0": -3.23, "HISS": -3.57, "HSE06, relaxed": -3.56}, "from charge +2 to +1": {"r²SCAN": -4.32, "HSE06": -4.33, "DD-PBE0": -4.85, "HISS": -5.06, "HSE06, relaxed": -4.36}}, "if_it_parts_into_that_vacancy_and_a_distant_ion": {"added_ions_compared_in_this_cell": 2, "formation_energy_of_the_lowest_at_−1_eV": {"r²SCAN": -3.1, "HSE06": -3.07, "DD-PBE0": -3.59, "HISS": -3.8, "HSE06, relaxed": -3.09}, "its_sum_with_the_neutral_vacancy's_eV": {"r²SCAN": 0.3, "HSE06": 0.09, "DD-PBE0": -0.37, "HISS": -0.27, "HSE06, relaxed": 0.07}, "that_sum_over_the_searched_form_at_−1_eV": {"r²SCAN": -0.14, "HSE06": -0.09, "DD-PBE0": -0.1, "HISS": -0.12, "HSE06, relaxed": -0.08}, "level_(+1/−1)_with_that_sum,_from_the_conduction_edge_eV": {"r²SCAN": 0.49, "HSE06": 0.26, "DD-PBE0": -0.18, "HISS": -0.11, "HSE06, relaxed": 0.23}}, "repeats": [{"method": "r²SCAN in VASP 6.6.1, with its usual PAW potentials (In_d, Ga_d, Zn, O and F), at 600 eV and at the same k-point and structures. Where a filled level lies within 0.5 eV of the conduction edge, the lower of a singlet and a triplet is taken. A charged cell's PBEsol start warns of BRMIX, as it begins from neutral atoms. The gases, the alignment, the gap and the edge are VASP's own, the last two from a run at Γ alone.", "cell's_gap_eV": 1.46, "formation_energy_by_charge_eV": {"+1": -0.61, "−1": 0.51}, "level_(+1/−1)_from_the_conduction_edge_eV": 0.56}], "notes": ["At charge −1, in r²SCAN, the highest filled level lies over the conduction edge or within 0.3 eV of it, so in a larger cell the band may take its electrons.", "In r²SCAN, HSE06 and relaxed HSE06 it's a shallow donor here, unless the ion can leave its site behind, and this form at −1 is at most metastable."], "note_on_the_runs": "A run of rough relaxations has up to four, with the time of all and the steps of the longest.", "run_times": ["rough r²SCAN relaxations of a search, in our DFT code, 27 runs (171 atoms): 120 to 1,717 s each on 4 vCPUs (AMD EPYC, Intel Xeon).", "relaxations with a learned potential, and not DFT (171 atoms): 8 s on one shared H100.", "r²SCAN relaxation and single point, in our DFT code, 3 runs (171 atoms): 330 to 701 s each on 8 vCPUs (Intel Xeon).", "single points in HSE06, DD-PBE0, HISS, with the search for lower states, in our DFT code, 2 runs (171 atoms): 51 to 55 s each on one H100.", "HSE06 relaxation and single point, in our DFT code, 2 runs (171 atoms): 24 to 28 s each on one H100.", "r²SCAN force constants by finite differences, in our DFT code, 3 runs (171 atoms): 207 to 527 s each on 8 vCPUs (AMD EPYC, Intel Xeon).", "the molecule F₂ in each method, with its modes, in our DFT code (2 atoms): 127 s on 8 vCPUs (AMD EPYC).", "the molecule O₂ in each method, in our DFT code (2 atoms): 88 s on one H200.", "rough r²SCAN relaxations of a search, in our DFT code (171 atoms): 63 s on 8 vCPUs (AMD EPYC).", "r²SCAN relaxation and single point, in our DFT code (171 atoms): 17 s on one H200.", "single points in HSE06, DD-PBE0, HISS, with the search for lower states, in our DFT code (171 atoms): 40 s on one H200.", "HSE06 relaxation and single point, in our DFT code (171 atoms): 20 s on one H200.", "single points in r²SCAN, HSE06, DD-PBE0, HISS, with the search for lower states, in our DFT code (171 atoms): 133 s on one H200.", "single points in HSE06, with the search for lower states, in our DFT code (171 atoms): 36 s on one H200."]}